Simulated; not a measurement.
{"formula": "CaCoAs2", "space_group": "P4/nmm", "property": "magnetic moments under pressure", "method": {"name": "r²SCAN, from cells of slightly less and more volume with the shape and atoms relaxed, at 0 K", "program": "dft", "known_error": "In our tests of r²SCAN on three strongly magnetic metals, the net moment's fall with pressure was within 12% of the measured one in two of them, but three times too small in YFe₂, and in 29 crystals whose d ln m/d ln V was 1 or more, another meta-GGA found no magnetic order in half, and typically differed by a factor of two in the rest."}, "notes": ["The remaining notes are on the crystal's structure and ground state.", "r²SCAN puts the magnetic metals Cr, Fe and Co too low in energy beside many of their compounds, so one that has been made can seem unstable, most of all where that element is among its competing phases.", "r²SCAN can give a metal moments that are too large, or that the real one lacks, and can choose the wrong order."], "caution": "Some of these results are doubtful; see the notes after them.", "values": {"log_moment_slope_with_log_volume": 2.31, "hydrostatic_bulk_modulus_GPa": 69.2}, "structure": {"origin_choice": 2, "cell": {"a": 3.905, "c": 9.971}, "sites": [["Ca", "2c", 0.25, 0.25, 0.2655], ["Co", "2a", 0.75, 0.25, 0], ["As", "2b", 0.75, 0.25, 0.5], ["As", "2c", 0.25, 0.25, 0.8736]], "relaxed_in": "r²SCAN", "starting_structure": "a calculated one from the Alexandria database"}, "ground_state": {"method": "r²SCAN", "program": "dft", "energy_above_hull_meV_per_atom": 58, "magnetic_order": "antiferromagnetic"}, "notes_on_the_results": {"notes": ["With 2% less and more volume (steps of 0.02 in ln V), and the shape and atoms relaxed, in the same magnetic order, the pressure changes by +1.44 and −1.32 GPa, which is a bulk modulus of 69.2 GPa. Each 1% of volume changes a by 0.29% and c by 0.43%.", "The integral of the spin density's size, which is 0.30 μB per atom, changes by −4.64% when squeezed and by +4.59% when stretched, so d ln m/d ln V is 2.31.", "A small strain leads to a lower energy, so the structure may be unstable, and these results are for it with its symmetry kept.", "The remaining notes are on the crystal's structure and ground state.", "In its magnetic order, a distortion strains the crystal by up to 1.2%, which is averaged out in the structure that is given."]}, "run_times": {"this_property": ["r²SCAN relaxation in a fixed cell, 8 runs (16 atoms, 294 k-points, spin-polarised): from 40 s (1 step) to 2.6 min (3 steps) on 16 vCPUs (Intel Xeon), summing to 9.3 min."]}}